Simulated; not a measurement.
{"formula": "Cu2MgSiS4", "space_group": "Pmn2_1", "property": "Seebeck coefficient against doping and temperature", "of": {"carriers": "electrons"}, "method": {"name": "Boltzmann equation at a constant relaxation time, on r²SCAN's bands with spin–orbit coupling", "program": "The DFT code and BoltzTraP2 26.3.1", "known_error": "In our only tests with gaps over 1 eV in r²SCAN, on three oxides and TiCoSb, whose gaps reach 2.2 eV, it fell short of all 14 measured coefficients, typically by a third."}, "notes": ["BoltzTraP2 interpolated the bands from 128 k-points that symmetry leaves distinct, and misses further points near the edges by about 2 meV.", "Each mass is that of one parabolic band with as many electrons and the same conductivity or Seebeck coefficient.", "The values without an axis are for grains of all orientations side by side.", "While one sign of carrier conducts, the coefficient depends on how the relaxation time changes with energy, and not on its length. The second set of values has scattering in proportion to the density of states, which in doped crystals missed measurements by more, nearly always falling short, and sometimes had the wrong sign.", "Doping only moves the Fermi level in the static crystal's bands, which is crude at 10²¹ per cm³. Phonon drag and polarons are left out, and whether the crystal can be so doped or so heated isn't calculated.", "The remaining notes are on the crystal's structure and ground state.", "r²SCAN puts Cu's and Ag's filled d levels too high, so such a compound's gap is typically 0.6 to 1.1 eV too narrow, and can close."], "values": {"net_doping_per_cm3": [1e+18, 1e+19, 1e+20, 1e+21], "seebeck_coefficient_microvolt_per_K": {"300 K": [-339, -166, -121, -58], "600 K": [-538, -351, -216, -102], "900 K": [-660, -465, -286, -133]}, "seebeck_coefficient_with_scattering_by_density_of_states_microvolt_per_K": {"300 K": [-276, -100, 40, -22], "600 K": [-393, -201, -38, -4], "900 K": [-488, -292, -110, -11]}, "seebeck_coefficient_by_axis_microvolt_per_K": {"a": {"300 K": [-344, -172, -133, -70], "600 K": [-561, -375, -239, -118], "900 K": [-686, -490, -308, -148]}, "b": {"300 K": [-332, -155, -81, -61], "600 K": [-496, -308, -175, -94], "900 K": [-621, -426, -252, -123]}, "c": {"300 K": [-340, -168, -130, -38], "600 K": [-537, -350, -209, -79], "900 K": [-647, -451, -270, -112]}}, "conductivity_over_relaxation_time_1e18_per_ohm_m_s": {"300 K": [0.095, 0.9, 6.2, 34], "600 K": [0.062, 0.6, 4.8, 31], "900 K": [0.042, 0.41, 3.8, 28]}, "conductivity_over_relaxation_time_by_axis_1e18_per_ohm_m_s": {"a": {"300 K": [0.11, 1.0, 7.8, 53], "600 K": [0.078, 0.76, 6.5, 50], "900 K": [0.059, 0.58, 5.5, 46]}, "b": {"300 K": [0.078, 0.73, 3.9, 15], "600 K": [0.043, 0.4, 2.7, 14], "900 K": [0.023, 0.23, 2.0, 12]}, "c": {"300 K": [0.098, 0.93, 6.8, 36], "600 K": [0.066, 0.63, 5.2, 30], "900 K": [0.043, 0.42, 3.8, 26]}}, "fermi_level_above_the_conduction_band_bottom_eV": {"300 K": [-0.03, 0.04, 0.16, 0.3], "600 K": [-0.16, -0.03, 0.1, 0.28], "900 K": [-0.34, -0.16, 0.03, 0.25]}, "conductivity_mass_in_electron_masses": {"300 K": [0.3, 0.31, 0.46, 0.82], "600 K": [0.45, 0.47, 0.59, 0.9], "900 K": [0.68, 0.68, 0.75, 1.0]}, "seebeck_mass_in_electron_masses": {"300 K": [0.3, 0.33, 0.98, 2.0], "600 K": [0.7, 0.76, 1.2, 1.8], "900 K": [1.2, 1.2, 1.4, 1.7]}, "highest_power_factor_over_relaxation_time_1e10_W_per_m_K2_s": {"300 K": 15, "600 K": 36, "900 K": 51}, "doping_at_that_power_factor_per_cm3": {"300 K": 4e+20, "600 K": 6e+20, "900 K": 7e+20}, "seebeck_coefficient_at_that_power_factor_microvolt_per_K": {"300 K": -94, "600 K": -134, "900 K": -159}, "with_a_coefficient_of_at_least_100_microvolt_per_K": {"highest_power_factor_over_relaxation_time_1e10_W_per_m_K2_s": {"300 K": 15}, "doping_at_that_power_factor_per_cm3": {"300 K": 3e+20}, "seebeck_coefficient_at_that_power_factor_microvolt_per_K": {"300 K": -100}}, "gap_of_these_bands_eV": 2.21}, "structure": {"cell": {"a": 7.543, "b": 6.405, "c": 6.17}, "sites": [["Cu", "4b", 0.2479, 0.1767, 0], ["Mg", "2a", 0, 0.3438, 0.4894], ["Si", "2a", 0, 0.6782, 0.9919], ["S", "2a", 0, 0.3589, 0.8887], ["S", "2a", 0, 0.6953, 0.3389], ["S", "4b", 0.2284, 0.8381, 0.8691]], "relaxed_in": "r²SCAN", "starting_structure": "a measured one from the Crystallography Open Database"}, "ground_state": {"method": "r²SCAN", "program": "dft", "energy_above_hull_meV_per_atom": 2, "magnetic_order": "none"}, "notes_on_the_results": {"notes": ["The bands have a gap of 2.21 eV, against a gap of 2.22 eV without spin–orbit coupling.", "Within 0.3 eV of their bottom, the conduction bands have minima at Γ (one valley), at a point near k = (0, 0, 0.35) (2 valleys, 0.16 eV higher), at the zone-boundary point k = (0, 0.5, 0.5) (one valley, with one spin, 0.28 eV higher) and at the zone-boundary point k = (0, 0, 0.5) (one valley, with one spin, 0.30 eV higher). Here k is in the reciprocal axes of the conventional cell. Valleys with a barrier of under 15 meV between them count as one. Where the coupling parts the spins, a valley that is named for a point may lie beside it.", "The highest power factor is sought among the dopings of 10¹⁷ to 10²¹ per cm³ that give the coefficient the carriers' own sign, and leave the Fermi level within 0.5 eV of the gap. At 300 K its coefficient is under 100 μV/K in size, so the carriers' own conduction of heat would leave a poor thermoelectric."]}, "run_times": {"this_property": ["r²SCAN+SOC single point with band energies, 3 runs (16 atoms, 36 k-points): from 1.9 min (bands at 36 k-points) to 4.6 min (bands at 98 k-points) on 16 vCPUs, summing to 8.5 min.", "BoltzTraP2, band interpolation and Boltzmann transport (16 atoms, 32 bands, 128 irreducible k-points): 7 s on 4 vCPUs (AMD EPYC).", "BoltzTraP2, band interpolation and search for valleys (16 atoms, 32 bands, 128 irreducible k-points): 3 s on 4 vCPUs (AMD EPYC).", "Together these used 2.3 vCPU-hours."]}}